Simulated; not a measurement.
{"formula": "VGaAl", "space_group": "Cmmm", "property": "electric field gradients and quadrupole couplings", "method": {"name": "r²SCAN", "program": "dft", "known_error": "In our tests on 74 crystals, 83 quadrupole couplings of various elements lay typically 10% from the measured ones, and within 25% four times in five, though small ones can be far off."}, "notes": ["The gradients are for atoms at rest. Vzz is the tensor's principal value of largest size. A coupling is the size of eQVzz/h, for the isotope's tabulated quadrupole moment Q (Stone, IAEA, INDC(NDS)-0833, 2021)."], "caution": "Some of these results are doubtful; see the notes after them.", "structure": {"cell": {"a": 5.333, "b": 12.847, "c": 2.684}, "sites": [["V", "4g", 0.2415, 0, 0], ["Ga", "4j", 0, 0.3532, 0.5], ["Al", "4j", 0, 0.1542, 0.5]], "relaxed_in": "r²SCAN", "starting_structure": "a calculated one from the Alexandria database"}, "values": {"sites": {"V": {"Vzz_1e21_V_per_m2": 1.46, "asymmetry": 0.1, "isotope": "51V", "quadrupole_coupling_size_MHz": 1.83, "highest_NQR_line_MHz": 0.392}, "Ga": {"Vzz_1e21_V_per_m2": -6.67, "asymmetry": 0.75, "isotope": "69Ga", "quadrupole_coupling_size_MHz": 27.6, "highest_NQR_line_MHz": 15.0}, "Al": {"Vzz_1e21_V_per_m2": -1.96, "asymmetry": 0.75, "Vzz_axis": "along b (towards a neighbouring Ga)", "isotope": "27Al", "quadrupole_coupling_size_MHz": 6.96, "highest_NQR_line_MHz": 1.92}}}, "ground_state": {"method": "r²SCAN", "program": "dft", "energy_above_hull_meV_per_atom": 94, "magnetic_order": "none"}, "notes_on_the_results": {"notes": ["By Löwdin's projections, Al's p orbital along the axis of Vzz holds 0.83 electrons, and the two across it 0.68 each on average. These counts move charge from anions to cations, so they compare only between sites with like neighbours, and to about 0.03 electron. In our tests an imbalance of under 0.2 electron followed the gradient poorly.", "At V and Ga, a coarser mesh of k-points may change the gradient by up to a quarter, or by 0.04 × 10²¹ V/m² where it is small."]}, "run_times": {"this_property": ["r²SCAN single point with electric field gradients (6 atoms, 4,416 k-points): 16 s on 16 vCPUs (AMD EPYC).", "r²SCAN single point with electric field gradients (6 atoms, 1,950 k-points): 38 s on 4 vCPUs (Intel Xeon).", "r²SCAN single point (6 atoms, 1,008 k-points): 22 s on 4 vCPUs (Intel Xeon).", "Together these used 8.3 vCPU-minutes."]}}